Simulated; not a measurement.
{"formula": "KCuF6", "space_group": "C2/m", "property": "refractive index and optical absorption", "method": {"name": "r²SCAN by independent particles, moved to HSE06's gap, without excitons, local fields, phonons or spin–orbit coupling", "program": "dft"}, "notes": ["The onsets share the error of HSE06's gap. In our one test on a compound with trivalent Cu, Ag or Au, the mixed-valent AgO, HSE06's gap was a few tenths of an eV narrower than the measured one, though it often overstates other metals' gaps between d levels.", "Coordinates of k are in the reciprocal axes of the conventional cell.", "The remaining notes are on the crystal's structure and ground state.", "In our tests on oxides and fluorides of Cu or Ag that is beyond divalent, the gap in r²SCAN was typically 45 to 65% narrower than HSE06's, which may itself be too wide."], "caution": "Some of these results are doubtful; see the notes after them.", "structure": {"cell": {"a": 9.057, "b": 5.275, "c": 5.67, "beta": 123.37}, "sites": [["K", "2a", 0, 0, 0], ["Cu", "2d", 0, 0.5, 0.5], ["F", "4i", 0.3872, 0, 0.6726], ["F", "8j", 0.1443, 0.2654, 0.7344]], "relaxed_in": "r²SCAN", "starting_structure": "a calculated one from the Alexandria database"}, "values": {"refractive_index_at_long_wavelengths": 1.99, "electronic_permittivity": 3.95, "refractive_index_at_589_nm": 2.24, "refractive_index_at_589_nm_by_polarisation": {"at 15° from a": 2.17, "along b": 2.19, "at 49° from c": 2.35}, "birefringence_at_long_wavelengths": 0.115, "birefringence_at_589_nm": 0.186, "abbe_number": null, "onset_of_direct_absorption_at_1_per_μm_eV": 2.72, "onset_above_band_gap_eV": 0.26, "onset_of_direct_absorption_at_10_per_μm_eV": 2.96, "direct_absorption_at_589_nm_per_μm": 0, "efficiency_of_an_ideal_solar_cell_0.5_μm_thick_by_direct_absorption_percent": 7.7}, "ground_state": {"method": "r²SCAN", "program": "dft", "energy_above_hull_meV_per_atom": 45, "magnetic_order": "none"}, "notes_on_the_results": {"notes": ["The shift to HSE06's gap, of 1.49 eV, is probably set by d or f levels. It would then be false for the other transitions, and this spectrum far from the real one.", "Every transition is moved up by 1.49 eV, which makes the least direct gap 2.64 eV, as in HSE06. The band gap in HSE06 is 2.46 eV, and without phonons nothing is absorbed between the two.", "The transition across r²SCAN's least direct gap, at the zone-boundary point k = (0.5, 0.5, −0.5), is forbidden or nearly so: its Kane energy 2|p|²/m is under 0.01 eV. The first transition at that point whose mean Kane energy is 1 eV or more lies 2.49 eV higher.", "Some polarisation reaches 1 per μm at 2.68 eV, and at 2.84 eV all of them do, a spread of 0.15 eV. The first polarisation lies along b and the last at 3° from c, 90° apart.", "Up to 10 eV, the mean ε₂, smoothed by 0.1 eV, has peaks of 9.3 at 3.5 eV and 9.0 at 5.5 eV.", "The mean index rises by 0.3254 from 656 to 486 nm, for an Abbe number of 3.8, which doesn't count, since the crystal absorbs at or near those wavelengths.", "Sunlight (AM1.5G) offers 6.7 mA/cm² above the band gap of 2.46 eV, of which a film 500 nm thick on a mirror, with no reflection at its front, absorbs 3.9 by direct transitions. With only the radiative loss of a perfect absorber with that gap, a film's efficiency would be 7.7%. That is as uncertain as the absorption near the edge.", "The shift exceeds the gap that it corrects, so the strength of the absorption near the edge is uncertain.", "If this gap lies between the filled and the empty d levels of Cu, HSE06 may overstate it, since in pyrite it sets such levels over 1 eV farther apart than GW does (Zhang and Jiang, 2021, Front. Chem. 9, 747972). The onsets would then be too high, and the index too low.", "In hindsight, the test on AgO probably shows no error of HSE06's."], "on_the_method": {"known_error": "In our test on pyrite, in which so large a shift was set by d levels, this method put the edge of absorption over 1 eV too high."}}, "run_times": {"this_property": ["HSE06 single point with band energies (8 atoms, 5×5×5 k-mesh, bands at 5 k-points): 24 s on 16 vCPUs (Intel Xeon).", "r²SCAN single point with independent-particle optics (8 atoms, 144 k-points, 72-point k-mesh for the optics, 60 bands, k·p interpolation between the k-points): 23 s on 4 vCPUs (Intel Xeon).", "r²SCAN single point with independent-particle optics (8 atoms, 144 k-points, 1 k-point for the optics, 11 empty bands): 18 s on 4 vCPUs (Intel Xeon).", "Together these used 9.1 vCPU-minutes."]}}